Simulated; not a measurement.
{"formula": "ScZrPdAu", "space_group": "F-43m", "property": "Bader charges", "method": {"name": "r²SCAN, with Bader's analysis of the density", "program": "our DFT code", "known_error": "In our tests on over 100 crystals, our DFT code's and VASP's mean charges of an element differed by 0.01 e in the median, and by about 0.3 e at most, in perchlorates, where our DFT code's match a calculation with all the electrons."}, "notes": ["A Bader charge is not an oxidation state: in a salt it's usually smaller, and in an alloy it also counts how the atoms share the space.", "Our own script averages the atoms' charges, and gives any maximum of the density on a bond between two like atoms of a non-metal or metalloid to those atoms.", "Electrons between the atoms, as in an electride, count as an atom's unless the density has a maximum there.", "The values leave out spin–orbit coupling."], "structure": {"cell": {"a": 6.724}, "sites": [["Sc", "4a", 0, 0, 0], ["Zr", "4b", 0.5, 0.5, 0.5], ["Pd", "4c", 0.25, 0.25, 0.25], ["Au", "4d", 0.75, 0.75, 0.75]], "relaxed_in": "r²SCAN", "starting_structure": "a calculated one from the Alexandria database"}, "values": {"mean_charges_e": {"Sc": 1.63, "Zr": 1.62, "Pd": -1.48, "Au": -1.76}, "mean_basin_volumes_Å3": {"Sc": 10.9, "Zr": 14.6, "Pd": 23.9, "Au": 26.5}}, "ground_state": {"method": "r²SCAN", "program": "our DFT code", "energy_above_hull_meV_per_atom": 79, "magnetic_order": "none"}, "run_times": {"this_property": ["Our DFT code, r²SCAN single point with Bader charges (4 atoms, 14×14×14 k-mesh): 20 s on 4 vCPUs (Intel Xeon)."]}}